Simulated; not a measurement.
{"formula": "Cs2K4Zn2O5", "space_group": "C2/m", "property": "effective masses", "method": {"name": "r²SCAN without spin–orbit coupling or phonons, as the bare bands' conductivity masses, averaged over each edge's carriers at 300 K", "program": "The DFT code and BoltzTraP2 26.3.1", "known_error": "We have no test on bands as narrow as its holes', whose masses depend strongly on the functional, and whose real carriers often hop as small polarons, while in our tests the electrons' masses of 12 semiconductors were 8% off HSE06's."}, "notes": ["A carrier's mass is the harmonic mean over directions.", "The distance to the next band is the least at one k-point, among the states within 0.1 eV of the edge.", "A density-of-states mass gives the effective density of states at 300 K, and can lie under the conductivity mass where a band isn't parabolic.", "Values are capped at 50 mₑ. A heavier mass is only rough, and the interpolation's noise can make it far too light.", "Coordinates of k are in the reciprocal axes of the conventional cell.", "The remaining notes are on the crystal's structure and ground state.", "The gap of an oxide of Zn, Cd, In or tetravalent Sn in r²SCAN is often half the real one."], "values": {"electron_mass_mₑ": 0.45, "electron_masses_by_direction_mₑ": {"at 2° from [10−1]": 0.39, "along b": 0.45, "at 3° from [101]": 0.55}, "electron_density_of_states_mass_mₑ": 0.45, "effective_density_of_conduction_states_at_300_K_per_cm3": 7.5e+18, "conduction_bottom_at": "Γ", "distance_to_the_next_conduction_band_eV": 1.55, "hole_mass_mₑ": 32, "hole_masses_by_direction_mₑ": {"along [10−1]": 14, "along b": "over 50", "along [101]": "over 50"}, "hole_density_of_states_mass_mₑ": 22, "effective_density_of_valence_states_at_300_K_per_cm3": 2.6e+21, "valence_top_at": "near k = (0.56, 0.06, −0.25)", "distance_to_the_next_valence_band_eV": 0.1}, "structure": {"cell": {"a": 6.947, "b": 11.492, "c": 6.847, "beta": 90.21}, "sites": [["Cs", "4i", 0.3287, 0, 0.3005], ["K", "4g", 0, 0.2316, 0], ["K", "4h", 0, 0.2245, 0.5], ["Zn", "4i", 0.2011, 0, 0.8071], ["O", "2a", 0, 0, 0], ["O", "8j", 0.2079, 0.3548, 0.2717]], "relaxed_in": "r²SCAN", "starting_structure": "a calculated one from the Open Quantum Materials Database"}, "ground_state": {"method": "r²SCAN", "program": "dft", "energy_above_hull_meV_per_atom": 0, "magnetic_order": "none"}, "notes_on_the_results": {"notes": ["Holes, whose edge lies at a point near k = (0.56, 0.06, −0.25): 14.5 mₑ along [10−1], 65 along b and 120 along [101], with a harmonic mean of 32.3. Their density-of-states mass, with all bands and valleys, is 21.8 mₑ. At the edge's own wavevector, the next band lies 0.20 eV lower. Among the states within 0.1 eV of the edge, that vertical distance falls to about 0.10 eV."]}, "run_times": {"this_property": ["r²SCAN single point with band energies, 3 runs (13 atoms, 32 k-points): from 9 s (bands at 1 k-point) to 19 s (bands at 51 k-points) on 4 vCPUs (Intel Xeon), summing to 46 s.", "r²SCAN single point with band energies, 4 runs (13 atoms, 32 k-points): from 7 s (bands at 132 k-points) to 32 s (bands at 320 k-points) on 16 vCPUs, summing to 69 s.", "BoltzTraP2, band interpolation and Boltzmann transport (13 atoms, 5 bands, 419 irreducible k-points): 18 s on 4 vCPUs (AMD EPYC).", "Together these used 23 vCPU-minutes."]}}